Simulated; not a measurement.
{"formula": "ZrO2", "space_group": "Pca2_1", "property": "point defect", "of": {"defect": "Si on Zr's site"}, "method": {"name": "r²SCAN supercell at one k-point, searched from several starting structures in PBEsol, relaxed in VASP, given its energies by single points in our DFT code, corrected for its size, and set against HSE06's band edges, with VASP's changes of energy in a larger supercell of 192 atoms", "program": "VASP 6.6.1 for the supercells' structures, with our DFT code for their energies, our DFT code for the band edges and the permittivity, and pydefect 0.10.1 for the correction", "known_error": "This sort of defect wasn't checked systematically, but donors' levels deeper than 0.1 eV were 0.4 eV from measured ones on average, and anion vacancies' 0.6 eV; formation energies were 0.5 eV off for Schottky and Frenkel pairs, nearly all in halides, and a like calculation of neutral oxygen vacancies was 0.8 eV off; those tests had no larger supercell. All those tests but the oxygen vacancies' had VASP's energies for the supercells, and not our DFT code's. The cells weren't relaxed again in our DFT code, which would usually change the energies only slightly. A capture's relaxation and emission peak are more sensitive to that."}, "notes": ["Charges from +4 to −2 were calculated, in a supercell of 96 atoms whose images lie 10.6 Å apart. There, at one mean-value k-point, away from Γ, VASP relaxed 70 defect structures with PBEsol, and then, with r²SCAN, the best at each charge that the defect held. A relaxation stops, often at its first step in the second functional, once it is predicted to gain under 4 meV more in the first or 8 meV in the second, and that gain is counted. One that runs out of steps may have up to 50 meV left. The size correction (after Kumagai and Oba) uses a static permittivity of 22 to 28 by axis.", "The remaining notes are on the crystal's structure and ground state.", "The gap in r²SCAN is typically 20 to 30% too narrow, by our tests."], "structure": {"cell": {"a": 5.287, "b": 5.073, "c": 5.098}, "sites": [["Zr", "4a", 0.0306, 0.2336, 0], ["O", "4a", 0.1342, 0.4323, 0.3582], ["O", "4a", 0.2294, 0.9637, 0.7512]], "relaxed_in": "r²SCAN", "starting_structure": "a calculated one from the Materials Project"}, "values": {"host_band_gap_eV": 5.5, "stable_charges": [4, 3, 2, 0, -1, -2], "further_charges_may_be_stable": true, "transition_levels": [{"charges": "+4/+3", "above_valence_band_eV": 0.72, "below_conduction_band_eV": 4.77}, {"charges": "+3/+2", "above_valence_band_eV": 0.78, "below_conduction_band_eV": 4.72}, {"charges": "+2/0", "above_valence_band_eV": 1.14, "below_conduction_band_eV": 4.36}, {"charges": "0/-1", "above_valence_band_eV": 4.8, "below_conduction_band_eV": 0.69}, {"charges": "-1/-2", "above_valence_band_eV": 4.95, "below_conduction_band_eV": 0.55}], "formation_energy_with_fermi_level_at_valence_band_top_eV": {"+4": -1.01, "+3": -0.28, "+2": 0.49, "+1": 1.67, "0": 2.77, "-1": 7.57, "-2": 12.52}, "formation_energy_with_fermi_level_in_mid_gap_eV": 2.77, "growth_for_these_energies": {"favours_the_defect": "most", "chemical_potentials_from_elements_at_0_K_eV": {"Si": -7.16, "Zr": -8.98}, "in_equilibrium_with": ["solid ZrSiO₄ from the Materials Project"]}, "unpaired_electrons": {"+4": 0, "+3": 1, "+2": 0, "0": 0, "-1": 1, "-2": 0}, "capture_of_a_carrier": {"charge_before": 2, "captures": "electron", "zero_phonon_line_eV": 4.31, "relaxation_energy_eV": null, "mean_phonon_energy_meV": null, "huang_rhys_factor": null, "classical_barrier_to_nonradiative_capture_eV": null, "emission_peak_if_radiative_eV": null, "emission_width_at_300_K_eV": null}}, "ground_state": {"method": "r²SCAN", "program": "our DFT code", "energy_above_hull_meV_per_atom": 17, "magnetic_order": "none"}, "notes_on_the_results": {"notes": ["Aligned by the mean electrostatic potential, HSE06's valence-band top lies 0.73 eV below r²SCAN's, and its conduction-band bottom 0.38 eV above r²SCAN's, whose gap is 4.39 eV with the supercell's settings. Unless it is said below, a deep level stays put while those edges move, so its depth changes by that edge's shift.", "The formation energies and levels are from single points in our DFT code with r²SCAN, at the same k-point, on the structures that VASP relaxed: the perfect cell's and the defect's at charges of +4, +3, +2, +1, 0, −1 and −2. The elements' energies are our DFT code's too, as the chemical potentials are. The structures, the spins, the orbitals that decide which states count, the changes in the larger supercell and the relaxation that follows a capture are VASP's. So are r²SCAN's own gap and band edges above, and the energy by which the perfect crystal traps a carrier, which therefore compares only roughly with the energies here.", "With r²SCAN, VASP also relaxed the states that are stable or nearly so in a larger supercell, of 192 atoms whose images lie 14.4 Å apart, and corrected them likewise. That changed their energies by +0.18 eV at +4, +0.15 eV at +3, +0.08 eV at +2, +0.04 eV at +1, +0.03 eV at 0, −0.01 eV at −1 and −0.02 eV at −2. The results include those changes, while the structures, the relaxation that follows a capture and any other state's energy are the first cell's. Counting from the valence-band top, the first cell alone gave (+4/+3) at 0.75 eV; (+3/+2) at 0.85 eV; (+2/0) at 1.16 eV; (0/−1) at 4.84 eV; (−1/−2) at 4.96 eV.", "The level (+2/0) takes more than one electron at once, but there the charge +1 lies 0.04 eV higher, so near that a negative U isn't shown.", "At a charge of 0, it has 6 O at 1.74 to 2.19 Å, where Zr had 7 O at 2.04 to 2.27 Å, and lies 0.3 Å off the site. At a charge of −1, with one unpaired electron and 53% of the atoms' spin on one Si, it has 3 O at 1.69 to 1.73 Å, where Zr had 7 O at 2.04 to 2.27 Å, and lies 0.6 Å off the site. At a charge of +2, it has 5 O at 1.68 to 1.90 Å, where Zr had 7 O at 2.04 to 2.27 Å, and lies 0.5 Å off the site, and one O atom has moved 1.6 Å off its site. At a charge of −2, it has 3 O at 1.75 to 1.84 Å, where Zr had 7 O at 2.04 to 2.27 Å, and lies 0.5 Å off the site. At a charge of +3, with one unpaired electron and 69% of the atoms' spin on two O, it has 5 O at 1.67 to 1.93 Å, where Zr had 7 O at 2.04 to 2.27 Å, and lies 0.6 Å off the site, and one O atom has moved 1.6 Å off its site.", "At a charge of +2 the defect can capture an electron from the conduction-band bottom, which frees 4.31 eV. The energy that the atoms then give to phonons is uncertain, since before they move the captured carrier may lie partly in a band, so it isn't given, and nor is what follows from it. Any error in HSE06's gap passes into these energies. This capture is at the level (+2/+1), 1.18 eV above the valence-band top and 4.31 eV below the conduction-band bottom. That isn't among the levels above, since the state at a charge of +1 misses being stable by 0.04 eV where it comes nearest. In that state, with one unpaired electron and 86% of the atoms' spin on two O, it has 6 O at 1.78 to 1.88 Å, where Zr had 7 O at 2.04 to 2.27 Å, and lies 0.4 Å off the site. The electron is taken from its band's edge, though by this method it first traps itself in this crystal, by perhaps 0.28 eV, which would lower the zero-phonon line by as much.", "O₂ is taken as no richer than at 1000 K and 1 bar, and all else is at 0 K. With the Fermi level less than 0.25 eV above the valence-band top its energy is below zero, so it would form until it had pushed the Fermi level back.", "The level (+4/+3) lies inside r²SCAN's own valence band, and would leave the gap if it moved with that edge to HSE06's. By this method, but for the move of the valence-band top to HSE06's, the last hole at a charge of +4, +3 and +2 is bound hardly more deeply, if at all, than one that traps itself in the perfect crystal, which gains 0.52 eV with its self-interaction avoided. So it may belong or pass to the host, and those charges may not be stable. The charges +3 and −1 are stable by 0.07 eV at most, which is within this method's error, so they may not all be stable. Its structure at a charge of +4 isn't described here, and may differ by bonds that are broken or made. An electron that might trap itself beside it wasn't sought. This Si has no valence electron left to give once the defect's charge is 0, so at +2 the further holes are on the host's atoms, some of which may have formed a new bond. Only the nearest neighbours are listed, so longer bonds may be left out. HSE06 often makes so wide a gap too narrow, by a few tenths of an eV or, in the widest, by over 2 eV, so levels may lie further from one edge or both than is given, and one just inside the true gap may be missed. The edges' error also passes into the formation energies of charged states, and of those with a shallow or localised carrier.", "The remaining notes are on the crystal's structure and ground state.", "The crystal lies 17 meV per atom above another structure of this formula, a measured one (COD 2300296) in space group P2_1/c."]}, "run_times": {"this_property": ["Our DFT code, r²SCAN single point, 9 runs: from 4 s (12 atoms, 72 k-points) to 2.8 min (96 atoms, 1 k-point, spin-polarised, charged cell) on 4 vCPUs, summing to 11 min.", "Our DFT code, HSE06 single point with band energies (12 atoms, 36 k-points, bands at 8 k-points): 55 s on 16 vCPUs (Intel Xeon).", "Our DFT code, r²SCAN single point with band energies (12 atoms, 128 k-points, bands at 4 k-points): 6 s on 4 vCPUs (AMD EPYC).", "Our DFT code, r²SCAN DFPT Γ-point phonons, permittivity and Born charges with their ground state (12 atoms, 72 k-points, further k-points of its own for the field's response): 13 s on 16 vCPUs (AMD EPYC).", "pydefect, finite-size charge corrections, 82 runs: 2 to 4 s each on 4 vCPUs, summing to 3.2 min.", "Its runs, timed or not, include those on the perfect crystal, and any on an element, but not those behind its hull of competing phases."]}}